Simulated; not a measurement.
{"formula": "Sr4Se3S", "space_group": "P4/mmm", "property": "point defect", "of": {"defect": "S on Se's site", "site": ["Se", "2g", 0, 0, 0.2516]}, "method": {"name": "r²SCAN+rVV10 supercell at one k-point, searched from several starting structures in PBEsol, corrected for its size, and set against HSE06's band edges", "program": "VASP 6.6.1, with our DFT code for the band edges and the permittivity, and pydefect 0.10.1 for the correction"}, "notes": ["Charges from +2 to −2 were calculated, in a supercell of 48 atoms whose images lie 9.8 Å apart. There, at one mean-value k-point, away from Γ, VASP relaxed 18 defect structures with PBEsol, and then, with r²SCAN+rVV10, the best at each charge that the defect held. A relaxation stops, often at its first step in the second functional, once it is predicted to gain under 4 meV more in the first or 8 meV in the second, and that gain is counted. One that runs out of steps may have up to 50 meV left. The size correction (after Kumagai and Oba) uses a static permittivity of 10.3 to 10.5 by axis. Of two sites it is on the one that is lowest at a charge of 0, by 0.04 eV in PBEsol. Its other charges were started only there, and on another site its levels may differ.", "An electron that might trap itself beside it wasn't sought. Only the nearest neighbours are listed, so longer bonds may be left out. HSE06 often makes so wide a gap too narrow, by a few tenths of an eV or, in the widest, by over 2 eV, so levels may lie further from one edge or both than is given, and one just inside the true gap may be missed. The edges' error also passes into the formation energies of charged states, and of those with a shallow or localised carrier.", "The remaining notes are on the crystal's structure and ground state.", "The gap in r²SCAN+rVV10 is typically 20 to 30% too narrow, by our tests."], "caution": "Some of these results are doubtful; see the notes after them.", "structure": {"cell": {"a": 4.377, "c": 12.371}, "sites": [["Sr", "1a", 0, 0, 0], ["Sr", "1b", 0, 0, 0.5], ["Sr", "2h", 0.5, 0.5, 0.2549], ["Se", "1c", 0.5, 0.5, 0], ["Se", "2g", 0, 0, 0.2516], ["S", "1d", 0.5, 0.5, 0.5]], "relaxed_in": "r²SCAN+rVV10", "starting_structure": "a calculated one from the Open Quantum Materials Database"}, "values": {"host_band_gap_eV": 3.1, "stable_charges": [0], "transition_levels": [], "formation_energy_with_fermi_level_at_valence_band_top_eV": {"0": 0.04}, "formation_energy_with_fermi_level_in_mid_gap_eV": 0.04, "growth_for_these_energies": {"favours_the_defect": "most", "chemical_potentials_from_elements_at_0_K_eV": {"S": -4.98, "Se": -4.78}, "in_equilibrium_with": ["the phases into which the crystal would decompose, in its place", "solid SrS from the Materials Project", "solid SrSe from the Materials Project"]}}, "ground_state": {"method": "r²SCAN+rVV10", "program": "our DFT code", "energy_above_hull_meV_per_atom": 8, "magnetic_order": "none"}, "notes_on_the_results": {"notes": ["Aligned by the mean electrostatic potential, HSE06's valence-band top lies 0.33 eV below r²SCAN+rVV10's, and its conduction-band bottom 0.19 eV above r²SCAN+rVV10's, whose gap is 2.58 eV with the supercell's settings. Unless it is said below, a deep level stays put while those edges move, so its depth changes by that edge's shift.", "The defect is neutral at every Fermi level, with no level in the gap.", "At a charge of 0, it has 6 Sr at 3.01 to 3.07 Å, where Se had 6 Sr at 3.07 to 3.11 Å.", "These energies put the crystal 8 meV per atom above its competing phases of other formulas, which is within the functional's error, so it is taken as level with them, which narrows the chemical potentials' range or fixes them.", "With the Fermi level at the valence-band top, the formation energy is 1.45 eV at a charge of +2. By these runs that charge is never stable, and in a larger cell the defect may not keep it.", "Another form of this crystal is 4 meV per atom lower, so this one may be unstable to a distortion that this supercell can't hold."], "on_the_method": {"known_error": "This sort of defect wasn't checked systematically, but donors' levels deeper than 0.1 eV were 0.4 eV from measured ones on average, and anion vacancies' 0.6 eV; formation energies were 0.5 eV off for Schottky and Frenkel pairs, nearly all in halides, and a like calculation of neutral oxygen vacancies was 0.8 eV off."}}, "run_times": {"this_property": ["Our DFT code, r²SCAN single point, 2 runs (8 atoms): 12 s (36 k-points) and 19 s (144 k-points) on 4 vCPUs (Intel Xeon).", "Our DFT code, r²SCAN single point with band energies, 3 runs (8 atoms): from 10 s (36 k-points, bands at 8 k-points) to 16 s (36 k-points, bands at 40 k-points) on 4 vCPUs (Intel Xeon), summing to 39 s.", "Our DFT code, HSE06 single point (8 atoms, 36 k-points): 24 s on 16 vCPUs (Intel Xeon).", "Our DFT code, r²SCAN DFPT Γ-point phonons, permittivity and Born charges with their ground state (8 atoms, 72 k-points, further k-points of its own for the field's response): 55 s on 16 vCPUs (Intel Xeon).", "pydefect, finite-size charge corrections, 18 runs: 2 to 4 s each on 4 vCPUs (Intel Xeon), summing to 44 s.", "Its runs, timed or not, include those on the perfect crystal, and any on an element, but not those behind its hull of competing phases."]}}